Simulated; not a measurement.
{"formula": "Cr2Al", "space_group": "P-3m1", "property": "Bader charges", "method": {"name": "r²SCAN, with Bader's analysis of the density", "program": "our DFT code", "known_error": "In our tests on over 100 crystals, our DFT code's and VASP's mean charges of an element differed by 0.01 e in the median, and by about 0.3 e at most, in perchlorates, where our DFT code's match a calculation with all the electrons."}, "notes": ["A Bader charge is not an oxidation state: in a salt it's usually smaller, and in an alloy it also counts how the atoms share the space.", "Our own script averages the atoms' charges, and gives any maximum of the density on a bond between two like atoms of a non-metal or metalloid to those atoms.", "Electrons between the atoms, as in an electride, count as an atom's unless the density has a maximum there.", "The remaining notes are on the crystal's structure and ground state.", "r²SCAN puts the magnetic metals Cr, Fe and Co too low in energy beside many of their compounds, so one that has been made can seem unstable, most of all where that element is among its competing phases.", "r²SCAN can give a metal moments that are too large, or that the real one lacks, and can choose the wrong order.", "r²SCAN's large moments on Cr made several metals' volumes over 5% too large in our tests."], "structure": {"cell": {"a": 4.226, "c": 2.61}, "sites": [["Cr", "2d", "1/3", "2/3", 0.3706], ["Al", "1a", 0, 0, 0]], "relaxed_in": "r²SCAN", "starting_structure": "a calculated one from the Alexandria database"}, "values": {"mean_charges_e": {"Cr": -0.21, "Al": 0.42}, "mean_basin_volumes_Å3": {"Cr": 14.2, "Al": 11.9}}, "ground_state": {"method": "r²SCAN", "program": "our DFT code", "energy_above_hull_meV_per_atom": 8, "magnetic_order": "antiferromagnetic"}, "run_times": {"this_property": ["Our DFT code, r²SCAN single point with Bader charges (6 atoms, 1,152 k-points, spin-polarised): 53 s on 4 vCPUs (Intel Xeon)."]}}